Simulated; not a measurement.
{"formula": "Y3RuAu2", "space_group": "P4/mmm", "property": "Bader charges", "method": {"name": "r²SCAN, with Bader's analysis of the density", "program": "our DFT code", "known_error": "In our tests on over 100 crystals, our DFT code's and VASP's mean charges of an element differed by 0.01 e in the median, and by about 0.3 e at most, in perchlorates, where our DFT code's match a calculation with all the electrons."}, "notes": ["Sites are numbered by element in the order of the structure's list, and are given only where an element's atoms differ by 0.05 e or more.", "A Bader charge is not an oxidation state: in a salt it's usually smaller, and in an alloy it also counts how the atoms share the space.", "Our own script averages the atoms' charges, and gives any maximum of the density on a bond between two like atoms of a non-metal or metalloid to those atoms.", "Electrons between the atoms, as in an electride, count as an atom's unless the density has a maximum there.", "The values leave out spin–orbit coupling."], "values": {"mean_charges_e": {"Y": 1.65, "Ru": -1.76, "Au": -1.6}, "charges_of_unlike_sites_e": {"Y1": 1.73, "Y2": 1.61}, "mean_basin_volumes_Å3": {"Y": 15.2, "Ru": 27.0, "Au": 29.3}}, "structure": {"cell": {"a": 3.492, "c": 10.752}, "sites": [["Y", "1a", 0, 0, 0], ["Y", "2g", 0, 0, 0.3466], ["Ru", "1d", 0.5, 0.5, 0.5], ["Au", "2h", 0.5, 0.5, 0.1722]], "relaxed_in": "r²SCAN", "starting_structure": "a calculated one from the Alexandria database"}, "ground_state": {"method": "r²SCAN", "program": "our DFT code", "energy_above_hull_meV_per_atom": 19, "magnetic_order": "none"}, "run_times": {"this_property": ["Our DFT code, r²SCAN single point with Bader charges (6 atoms, 726 k-points): 16 s on 4 vCPUs (AMD EPYC)."]}}